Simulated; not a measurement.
{"formula": "Zr4Fe2Al5", "space_group": "P2/m", "property": "orbital make-up of the electronic states", "method": {"name": "r²SCAN, with Löwdin's projections of the states", "program": "our DFT code", "known_error": "In our tests on 61 crystals, our DFT code and VASP agreed within 0.05 eV on a centre and 1 point on a share nine times in ten, but another choice of orbitals often changes a share by 10 to 60% of itself, and typically moves a centre by 0.1 eV, or by 0.3 for an early metal's d and 0.7 for a metal's p."}, "notes": ["Our DFT code projects the states on free atoms' orbitals, made orthogonal by Löwdin's method, and our own script averages over energy, so counts and shares are approximate.", "A shell's centre is the mean energy of the middle 80% of its filled states, over all its element's atoms, and its marks are the means around their 10% and 90% points. Its count includes its share of the bonds, so a formally empty shell has one too.", "Energies are from the Fermi level, and states are counted down to −12 eV, or −17 for Zr 4d and Al 3p. A shell may have gaps between its marks, so its centre is a mean and needn't be a level. Weight in a distant band can pull a mark far out, and the centre too.", "Densities of states are of both spins, and are converged to about 5%, except beside narrow peaks and in dips. Those at the Fermi level are averaged over about 0.1 eV, so beside a steep edge they take in its tail.", "The rest of the states lies in shells that aren't named, such as most elements' outer s, or in no orbital, as between the atoms. Most metals' empty p shells aren't projected on, so their neighbours' counts and shares take in part of that weight.", "The remaining notes are on the crystal's structure and ground state.", "r²SCAN puts the magnetic metals Cr, Fe and Co too low in energy beside many of their compounds, so one that has been made can seem unstable, most of all where that element is among its competing phases.", "r²SCAN can give a metal moments that are too large, or that the real one lacks, and can choose the wrong order."], "values": {"filled_shells": {"Zr 4d": {"electrons_per_atom": 3.2, "centre_eV": -2.01, "lower_mark_eV": -4.6, "upper_mark_eV": -0.4}, "Fe 3d": {"electrons_per_atom": 6.8, "centre_eV": -2.32, "lower_mark_eV": -3.8, "upper_mark_eV": -0.8}, "Al 3p": {"electrons_per_atom": 2.2, "centre_eV": -2.64, "lower_mark_eV": -6.1, "upper_mark_eV": -0.6}}, "states_at_the_fermi_level_per_eV_per_atom": 0.49, "mean_states_per_eV_per_atom_in_ranges_from_the_fermi_level": {"−1.5 to 0 eV": 0.8, "−0.3 to 0 eV": 0.63, "0 to 0.3 eV": 0.5, "0 to 1.5 eV": 0.55}, "shares_at_the_fermi_level_percent": {"Zr 4d": 49, "Al 3p": 23, "Fe 3d": 19, "the rest": 9}, "states_at_the_fermi_level_per_eV_per_atom_of_its_element": {"Zr 4d": 0.67, "Fe 3d": 0.5, "Al 3p": 0.25}}, "structure": {"cell": {"a": 7.028, "b": 3.25, "c": 8.761, "beta": 94.94}, "sites": [["Zr", "2m", 0.258, 0, 0.557], ["Zr", "2m", 0.3291, 0, 0.1364], ["Fe", "2n", 0.4339, 0.5, 0.3731], ["Al", "1b", 0, 0.5, 0], ["Al", "2n", 0.0525, 0.5, 0.3103], ["Al", "2n", 0.322, 0.5, 0.8467]], "relaxed_in": "r²SCAN", "starting_structure": "a calculated one from the Open Quantum Materials Database"}, "ground_state": {"method": "r²SCAN", "program": "our DFT code", "energy_above_hull_meV_per_atom": 168, "magnetic_order": "ferromagnetic"}, "notes_on_the_results": {"notes": ["Within 1.5 eV of the Fermi level the density of states, per eV and atom and averaged over about 0.1 eV, is highest (0.94) at −1.15 eV. Within 1.5 eV of the Fermi level it is lowest (0.48) at +0.10 eV."]}, "run_times": {"this_property": ["Our DFT code, r²SCAN single point with density of states (11 atoms, 220 k-points, 1,600-point k-mesh for the density of states, spin-polarised): 71 s on 16 vCPUs (Intel Xeon)."]}}